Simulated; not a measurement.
{"formula": "BaNiF4", "space_group": "Cmc2_1", "property": "relaxed structure and ground state", "method": {"name": "r²SCANh", "program": "dft", "in_general": "The crystal is relaxed with density functional theory in a plane-wave PAW code, using r²SCANh, a hybrid of r²SCAN with a tenth of exact exchange, with spin. DFT starts from a learned potential's guess (PET-MAD or PET-OMat) where that lies near the starting structure, and from the starting structure too where the guess goes far. A few collinear magnetic orders are tried wherever a moment survives, and the relaxation keeps the starting symmetry unless such an order lowers it. All this is at 0 K, for perfectly ordered crystals, without zero-point energy, spin–orbit coupling, a Hubbard U or long-range dispersion forces. Here r²SCAN relaxes each crystal first and searches its magnetic orders. r²SCANh then relaxes it again on a coarser k-mesh, and its energy is corrected to the usual mesh by the change that r²SCAN shows between the two. That leaves an error of about 2 meV per atom in an insulator, and up to 20 in a metal. Where both functionals give a crystal no moments and a gap of over 0.15 eV, and r²SCAN shows that the coarser mesh displaces its structure, that is corrected in the same way.", "caveats": ["Elemental Ni's magnetic order and energy are in doubt, since its d orbitals have several states. In our tests in HSE06, a ferromagnet of lower symmetry lay 0.05 eV per atom below the cubic one that was compared."]}, "notes": ["Elemental Ni's magnetic order and energy are in doubt, since its d orbitals have several states. In our tests in HSE06, a ferromagnet of lower symmetry lay 0.05 eV per atom below the cubic one that was compared."], "values": {"volume_Å3_per_atom": 14.44, "density_g_per_cm3": 5.22, "formation_energy_eV_per_atom": -3.396, "band_gap_eV": 5.24, "least_direct_gap_eV": 5.24, "magnetic_order": "antiferromagnetic", "net_spin_moment_μB_per_formula_unit": 0.0, "largest_atomic_spin_moment_μB": 1.72}, "structure": {"cell": {"a": 4.154, "b": 14.42, "c": 5.783}, "sites": [["Ba", "4a", 0, 0.145, 0], ["Ni", "4a", 0, 0.4115, 0.0364], ["F", "4a", 0, 0.0814, 0.5396], ["F", "4a", 0, 0.3019, 0.2376], ["F", "4a", 0, 0.3312, 0.7661], ["F", "4a", 0, 0.4758, 0.3452]], "relaxed_in": "r²SCANh", "starting_structure": "a measured one from the Crystallography Open Database", "before_relaxation": {"space_group": "Cmc2_1", "cell": {"a": 4.159, "b": 14.492, "c": 5.808}, "sites": [["Ba", "4a", 0, 0.1458, 0], ["Ni", "4a", 0, 0.4122, 0.0363], ["F", "4a", 0, 0.0798, 0.5411], ["F", "4a", 0, 0.302, 0.2384], ["F", "4a", 0, 0.3329, 0.7665], ["F", "4a", 0, 0.4757, 0.3497]]}}, "measured": ["Measured at an unlisted temperature: a = 4.159 Å, b = 14.492 Å and c = 5.808 Å (Kim et al., Journal of the American Chemical Society, 2010; COD 4103705). The relaxed volume is 1.0% smaller. In the measured cell, the relaxed fractional coordinates put every atom within 0.03 Å of its measured place."], "notes_on_the_results": {"notes": ["Relaxed BaNiF₄: space group Cmc2_1, 12 atoms in the primitive cell, 14.44 Å³ per atom, 5.22 g/cm³", "Neighbours: Ba has 11 F at 2.61 to 3.27 Å [2 more F at 3.78 Å]. Ni has 6 F at 1.95 to 2.08 Å [NiF₆ octahedron, angles 81 to 97°]. F1 has 2 Ni at 2.08 Å (174° apart) and 3 Ba (1 at 2.82, 1 at 3.25 and 1 at 3.27 Å). F2 has 1 Ni at 1.96 Å and 3 Ba (1 at 2.65 and 2 at 2.68 Å). F3 has 1 Ni at 1.95 Å and 3 Ba (2 at 2.61 and 1 at 3.01 Å). F4 has 2 Ni at 1.97 and 2.01 Å (152° apart) and 2 Ba at 2.85 Å. The shortest Ba–Ni distance is 3.49 Å and Ni–Ni 3.86 Å.", "Formation energy: −3.396 eV per atom, from bcc Ba (space group Im-3m), ferromagnetic fcc Ni (space group Fm-3m) and F₂ molecules.", "Magnetism: antiferromagnetic, with no net moment. Spins are opposed in all of the Ni–Ni pairs at 3.86 Å and in all at 4.15 Å. The spins form alternating (112) layers, 2.3 Å apart. The pairs that F bridges at over 140° are Ni–F–Ni at 3.86 Å (152°) and 4.15 Å (174°), all opposed. The moments within atomic spheres, whose radii are about 0.4 of each atom's shortest bond and so grow with it, are Ni ±1.72, F2 ±0.04, F3 ±0.04 μB. r²SCAN searched the magnetic orders from nine collinear starts, and its best with opposed spins was then relaxed in r²SCANh, as were parallel spins. In r²SCANh it lies 34 meV per Ni below them. In r²SCAN itself, the best order with opposed spins lies 49 meV per Ni below parallel spins.", "r²SCAN had relaxed the crystal to 14.46 Å³ per atom.", "Band gap (r²SCANh): 5.24 eV, direct. That is in the zone of the magnetic cell, which is twice as large as the crystal's primitive cell and folds its bands. On this structure r²SCAN's gap is 3.24 eV, and direct."]}, "run_times": {"this_calculation": ["r²SCAN single point, 15 runs: from 9 s (12 atoms, 36 k-points, spin-polarised, light settings) to 1.8 min (12 atoms, 216 k-points, spin-polarised) on 4 vCPUs, summing to 7.0 min.", "r²SCAN single point, 3 runs (24 atoms, spin-polarised): from 9 s (18 k-points, light settings) to 34 s (120 k-points) on 16 vCPUs (Intel Xeon), summing to 68 s.", "r²SCAN relaxation (12 atoms, 48 k-points, spin-polarised, 6 steps): 25 s on 4 vCPUs (AMD EPYC).", "r²SCAN relaxation (24 atoms, 24 k-points, spin-polarised, 5 steps): 12 s on 16 vCPUs (Intel Xeon).", "r²SCANh single point, 2 runs (spin-polarised): 46 s (24 atoms, 18 k-points) and 94 s (12 atoms, 36 k-points) on 16 vCPUs.", "PBEsol+U single point, 2 runs (spin-polarised): 9 s (24 atoms, 8 k-points) and 9 s (12 atoms, 36 k-points) on 4 vCPUs (AMD EPYC).", "r²SCANh single point, 2 runs (spin-polarised): 2.0 min (12 atoms, 36 k-points) and 5.5 min (24 atoms, 18 k-points) on 16 vCPUs.", "r²SCANh relaxation, 2 runs (spin-polarised, 4 steps): 69 s (12 atoms, 36 k-points) and 75 s (24 atoms, 18 k-points) on 16 vCPUs.", "r²SCAN single point with band energies, 2 runs (24 atoms, 120 k-points, spin-polarised): 78 s (bands at 85 k-points) and 91 s (bands at 25 k-points) on 16 vCPUs (AMD EPYC).", "r²SCANh single point with band energies (24 atoms, 18 k-points, bands at 3 k-points, spin-polarised): 84 s on 16 vCPUs (AMD EPYC).", "Together these used 5.3 vCPU-hours."]}}